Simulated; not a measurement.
{"formula": "CuZn2InS4", "space_group": "I-42m", "property": "point defect", "of": {"defect": "Cu vacancy"}, "method": {"name": "r²SCAN supercell at one k-point, searched from several starting structures in PBEsol, corrected for its size, and set against HSE06's band edges", "program": "VASP 6.6.1, with our DFT code for the band edges and the permittivity, and pydefect 0.10.1 for the correction"}, "notes": ["Charges from +1 to −1 were calculated, in a supercell of 48 atoms whose images lie 10.2 Å apart. There, at one mean-value k-point, away from Γ, VASP relaxed six defect structures with PBEsol, and then, with r²SCAN, the best at each charge that the defect held. A relaxation stops, often at its first step in the second functional, once it is predicted to gain under 4 meV more in the first or 8 meV in the second, and that gain is counted. One that runs out of steps may have up to 50 meV left. The size correction (after Kumagai and Oba) uses a static permittivity of 9.5 to 9.8 by axis.", "The remaining notes are on the crystal's structure and ground state.", "r²SCAN puts Cu's and Ag's filled d levels too high, so such a compound's gap is typically 0.6 to 1.1 eV too narrow, and can close."], "structure": {"cell": {"a": 5.454, "c": 10.958}, "sites": [["Cu", "2a", 0, 0, 0], ["Zn", "4d", 0, 0.5, 0.25], ["In", "2b", 0, 0, 0.5], ["S", "8i", 0.2362, 0.2362, 0.1286]], "relaxed_in": "r²SCAN", "starting_structure": "a calculated one from the Materials Project"}, "values": {"host_band_gap_eV": 2.04, "stable_charges": [0, -1], "transition_levels": [{"charges": "0/-1", "above_valence_band_eV": 0.13, "below_conduction_band_eV": 1.91, "kind": "shallow acceptor"}], "formation_energy_with_fermi_level_at_valence_band_top_eV": {"0": 1.08, "-1": 1.21}, "formation_energy_with_fermi_level_in_mid_gap_eV": 0.19, "growth_for_these_energies": {"favours_the_defect": "most", "chemical_potentials_from_elements_at_0_K_eV": {"Cu": -0.59}, "in_equilibrium_with": ["solid CuInS₂ from the Materials Project", "solid Cu₂InS₃ from Alexandria", "solid CuIn₅S₈ from the Materials Project"]}, "opposite_growth": {"chemical_potentials_from_elements_at_0_K_eV": {"Cu": 0.0}, "in_equilibrium_with": ["elemental Cu"], "adds_to_formation_energy_eV": 0.59}}, "ground_state": {"method": "r²SCAN", "program": "our DFT code", "energy_above_hull_meV_per_atom": 5, "magnetic_order": "none"}, "notes_on_the_results": {"notes": ["Aligned by the mean electrostatic potential, HSE06's valence-band top lies 0.67 eV below r²SCAN's, and its conduction-band bottom 0.16 eV above r²SCAN's, whose gap is 1.21 eV with the supercell's settings. Unless it is said below, a deep level stays put while those edges move, so its depth changes by that edge's shift.", "The level (0/−1) is shallow: no deeper state of its hole was found by a search that began in PBEsol, and a hydrogen-like model with a calculated band mass of 0.88 free-electron masses binds it by roughly 0.13 eV.", "At a charge of −1, its 4 nearest S (at first 2.30 Å away) move about 0.05 Å inwards.", "These energies put the crystal 5 meV per atom above its competing phases of other formulas, which is within the functional's error, so it is taken as level with them, which narrows the chemical potentials' range or fixes them.", "With the Fermi level less than 0.83 eV below the conduction-band bottom its energy is below zero, so it would form until it had pushed the Fermi level back."], "on_the_method": {"known_error": "This sort of defect wasn't checked systematically, but donors' levels deeper than 0.1 eV were 0.4 eV from measured ones on average, and anion vacancies' 0.6 eV; formation energies were 0.5 eV off for Schottky and Frenkel pairs, nearly all in halides, and a like calculation of neutral oxygen vacancies was 0.8 eV off."}}, "run_times": {"this_property": ["Our DFT code, r²SCAN single point (8 atoms, 75 k-points): 5 s on 4 vCPUs (Intel Xeon 6975P-C).", "Our DFT code, HSE06 single point (8 atoms, 5×5×5 k-mesh): 33 s on 16 vCPUs (AMD EPYC).", "Our DFT code, r²SCAN single point with band energies (8 atoms, 147 k-points, bands at 4 k-points): 5 s on 4 vCPUs (Intel Xeon 6975P-C).", "Our DFT code, r²SCAN DFPT Γ-point phonons, permittivity and Born charges with their ground state (8 atoms, 147 k-points, further k-points of its own for the field's response): 79 s on 4 vCPUs (Intel Xeon 6975P-C).", "pydefect, finite-size charge corrections, 5 runs: 2 s each on 4 vCPUs, summing to 10 s.", "Its runs, timed or not, include those on the perfect crystal, and any on an element, but not those behind its hull of competing phases."]}}